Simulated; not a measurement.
{"formula": "C8H9BO5", "space_group": "P-1", "property": "band gap", "method": {"name": "HSE06, without phonons or spin–orbit coupling, but for the values that name the coupling", "program": "dft", "known_error": "In our tests on crystals of molecules or rare-gas atoms, HSE06's gap was 2 to 4.6 eV narrower than our G₀W₀'s and 3.8 narrower than one measured band gap, though 0.3 above one edge of absorption."}, "notes": ["Coordinates of k are in the reciprocal axes of the conventional cell."], "structure": {"cell": {"a": 4.736, "b": 7.699, "c": 11.956, "alpha": 78.89, "beta": 77.89, "gamma": 76.73}, "sites": [["C", "2i", 0.0698, 0.1325, 0.3411], ["C", "2i", 0.0916, 0.9967, 0.8007], ["C", "2i", 0.1045, 0.8514, 0.743], ["C", "2i", 0.0991, 0.84, 0.2287], ["C", "2i", 0.1652, 0.5731, 0.8655], ["C", "2i", 0.2582, 0.9672, 0.3669], ["C", "2i", 0.268, 0.9937, 0.8897], ["C", "2i", 0.2725, 0.8216, 0.3116], ["H", "2i", 0.0429, 0.4503, 0.1489], ["H", "2i", 0.1056, 0.7284, 0.1847], ["H", "2i", 0.1271, 0.6344, 0.9437], ["H", "2i", 0.2421, 0.3822, 0.5118], ["H", "2i", 0.3149, 0.5836, 0.6325], ["H", "2i", 0.323, 0.4459, 0.8734], ["H", "2i", 0.3955, 0.9521, 0.4315], ["H", "2i", 0.4198, 0.6948, 0.3332], ["H", "2i", 0.4272, 0.1364, 0.0271], ["B", "2i", 0.0591, 0.2913, 0.4078], ["O", "2i", 0.1735, 0.5635, 0.5902], ["O", "2i", 0.2334, 0.1275, 0.9382], ["O", "2i", 0.2797, 0.2844, 0.4655], ["O", "2i", 0.2902, 0.6883, 0.7674], ["O", "2i", 0.4599, 0.846, 0.9139]], "relaxed_in": "r²SCAN+rVV10", "starting_structure": "a measured one from the Crystallography Open Database"}, "values": {"band_gap_eV": 4.25, "gap_type": "indirect", "valence_top_at": "zone-boundary point k = (0.5, 0.5, 0.5)", "conduction_bottom_at": "zone-boundary point k = (0.5, 0, 0)", "least_direct_gap_eV": 4.29, "least_direct_gap_at": "zone-boundary point k = (0.5, 0, 0.5)", "band_gap_with_spin_orbit_eV": 4.25}, "ground_state": {"method": "r²SCAN+rVV10", "program": "dft", "energy_above_hull_meV_per_atom": 217, "band_gap_eV": 3.52, "magnetic_order": "none"}, "notes_on_the_results": {"notes": ["Spin–orbit coupling doesn't change the gap in r²SCAN on this structure, and so is taken not to change HSE06's."]}, "run_times": {"this_property": ["HSE06 single point with band energies (46 atoms, 16 k-points, bands at 4 k-points): 22 s on 16 vCPUs (AMD EPYC).", "r²SCAN single point, 2 runs (46 atoms): 7 s (24 k-points) and 23 s (112 k-points) on 16 vCPUs.", "r²SCAN single point with band energies, 2 runs (46 atoms, 24 k-points): 12 s (bands at 68 k-points) and 25 s (bands at 115 k-points) on 16 vCPUs.", "r²SCAN+SOC single point with band energies (46 atoms, 24 k-points, with a search for the band edges over many further k-points): 17 s on 16 vCPUs (AMD EPYC).", "Together these used 28 vCPU-minutes.", "Of these, the runs added for a study of the band edges with spin–orbit coupling (methods run: r²SCAN, r²SCAN+SOC) used 22 vCPU-minutes.", "A calculation may also rest on runs that weren't added for it."]}}